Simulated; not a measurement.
{"property": "migration barrier of a dopant or an impurity", "host": "C", "host_structure": "diamond-cubic", "guest": "Zn", "defect": "interstitial Zn", "charge": 2, "unpaired_electrons": 0, "choice_of_charge": "A rough first look in r²SCAN tried the charges +2 and 0. This one was taken as the lowest of those over part of the gap. It needn't be the stable one at a given Fermi level.", "definition": "The highest point of the lowest path that was found on which the guest can travel without end in at least one direction, counted from the defect's lowest form (a form is a relaxed local minimum), at a fixed charge and spin. As for diffusion in equilibrium, the path needn't pass through that form, though a guest that starts there has to get out of it first. The guest may take a host atom's site while that atom stays beside it (within 3.3 Å for the lowest form, unless the path has a lower one, and about 4.7 Å on the way, or 0.3 Å more in the larger cell). It leaves out the energy to form the defect, and any trapping at others.", "method": "Plane-wave PAW DFT in our DFT code, on the host's r²SCAN lattice, with the supercell fixed and all atoms free. Forms were relaxed from many starts and joined by climbing-image elastic bands, in r²SCAN at 420 eV, in 128 sites with one mean-value k-point. The search then went on from its low forms and hops in 432 sites with the Γ point. In all it took 47 relaxations and 16 bands in r²SCAN. r²SCAN's barrier is from single points on the deciding structures, at 520 eV with one mean-value k-point. HSE06's adds to each of those the change from r²SCAN to HSE06 in the 128-site cell, where both relaxed the forms and the bands. HSE06 had no search of its own. The barrier has no spin polarisation. Single points at 420 eV, with the searches' k-points, then tested the lowest form and the highest saddle against r²SCAN's triplet and, if that lay under 2.5 eV above, against a start with opposite spins. Warnings about magnetism can come from those. A charged cell has a uniform background, and no correction, which would nearly cancel in a barrier. There is no zero-point, thermal, spin–orbit or added dispersion term.", "known_errors": "Against measured barriers of interstitials, r²SCAN missed 13 in covalent semiconductors, mostly silicon, by 0.11 eV on average (at worst 0.75 too low); 5 of H, Li and He in TiO₂, SnO₂ and In₂O₃ by 0.42 eV on average (at worst 1.15 too low); and 10 loosely measured ones, most in nitrides, by 0.43 eV on average (at worst 1.15 too low). HSE06 did about as well. None was of a halogen or in HfO₂, ZrO₂ or Al₂O₃, and a measured barrier can include trapping or be along a harder direction. The search can miss a lower form or path. A second one, with other random starts and twice the effort, moved 3 of 97 barriers by over 0.1 eV. VASP, on the same structures, came within 0.02 eV of 18 r²SCAN barriers of closed-shell defects in hosts with a gap, on average, and 0.11 at worst.", "migration_barrier_eV": {"r2SCAN": 0.65, "HSE06": 0.86}, "r2SCAN_barrier_is_for_travel": "in all three dimensions", "directions": {"about": "These are r²SCAN's as relaxed, and those by extent count from form A. Directions and planes are in the conventional cell, and stand for their equivalents, which together may span more dimensions than one path does. All but the lowest had a lighter search, and so are upper bounds.", "r2SCAN_barriers_by_extent_of_travel_eV": {"in all three dimensions": 0.65}}, "path": {"about": "Structures and energies here are r²SCAN's as relaxed, before the final single points, and energies count from form A. A letter stands for all of a form's copies by symmetry, and a hop may be taken either way. Up to five of the lowest forms are listed, with those on the path. Other atoms than those named may lie well off their sites.", "forms": {"A": {"r2SCAN_energy_eV": 0.0, "is": "Zn between the sites. Nearest to the guest are 10 C at 1.75 to 1.94 Å."}}, "hops": [{"hop": 1, "between": ["A", "A"], "largest_moves": "Zn by 1.5 Å", "r2SCAN_energies_along_it_eV": [0.0, 0.36, 0.65, 0.31, 0.0], "is_the_highest": true}], "a_sequence_of_hops_that_repeats": [1], "at_the_highest_saddle": "Nearest to the guest are 6 C at 1.76 Å."}, "r2SCAN_as_relaxed_by_sites_in_the_supercell_eV": {"128": 0.66, "432": 0.65, "128, for the larger cell's form and saddle": 0.66}, "structures": {"about": "The cells are the host's r²SCAN ones. The atoms are those within 4.5 Å of the guest, in Å from it, as r²SCAN relaxed them. The saddle needn't lie beside the lowest form.", "space_group": "Fd-3m (227)", "conventional_cell_ang": [[3.56, 0.0, 0.0], [0.0, 3.56, 0.0], [0.0, 0.0, 3.56]], "supercell_ang": [[0.0, 10.68, 10.68], [10.68, 0.0, 10.68], [10.68, 10.68, 0.0]], "lowest_form": ["Zn 0.00 0.00 0.00", "C -1.01 -1.01 1.01", "C 1.01 -1.01 -1.01", "C 1.01 1.01 1.01", "C -1.01 1.01 -1.01", "C 0.00 -1.94 0.00", "C 0.00 0.00 1.94", "C -1.94 0.00 0.00", "C 1.94 0.00 0.00", "C 0.00 1.94 0.00", "C 0.00 0.00 -1.94", "C 0.90 -2.71 0.90", "C 0.90 -0.90 2.71", "C 2.72 -0.90 0.90", "C -0.90 0.91 2.71", "C -0.90 -2.71 -0.91", "C -2.72 0.91 0.90", "C -2.72 -0.90 -0.91", "C 2.72 0.91 -0.91", "C -0.90 -0.90 -2.72", "C -0.90 2.72 0.90", "C 0.91 2.72 -0.91", "C 0.91 0.91 -2.72", "C 1.78 -1.78 1.78", "C -1.78 1.78 1.78", "C -1.78 -1.78 -1.78", "C 1.78 1.78 -1.78", "C -1.84 -1.84 1.84", "C 1.84 -1.84 -1.84", "C 1.84 1.84 1.84", "C -1.84 1.84 -1.84", "C -0.90 -2.70 2.70", "C 2.70 0.90 2.70", "C -2.70 -2.70 0.89", "C -2.70 -0.89 2.70", "C 2.70 -2.70 -0.90", "C 0.90 -2.70 -2.70", "C 0.90 2.70 2.70", "C 2.70 2.70 0.89", "C -2.70 0.90 -2.70", "C 2.70 -0.89 -2.70", "C -2.70 2.70 -0.90", "C -0.90 2.70 -2.70", "C 0.00 -1.79 3.58", "C 0.00 -3.58 1.79", "C -1.80 0.00 3.58", "C 1.80 -3.58 0.00", "C 1.80 0.00 3.58", "C -1.80 -3.58 0.00", "C 0.00 -3.58 -1.80", "C 3.58 0.00 1.79", "C -3.58 -1.79 0.00", "C -3.58 0.00 1.79", "C 3.58 -1.79 0.00", "C 0.00 1.80 3.58", "C 0.00 3.58 1.79", "C 0.00 -1.79 -3.58", "C 3.58 1.80 0.00", "C -3.58 1.80 0.00", "C -3.58 0.00 -1.80", "C 3.58 0.00 -1.80", "C 1.80 3.58 0.00", "C 0.00 1.80 -3.58", "C -1.80 0.00 -3.58", "C -1.80 3.58 0.00", "C 1.80 0.00 -3.58", "C 0.00 3.58 -1.80"], "highest_saddle": ["Zn 0.00 0.00 0.00", "C 1.60 0.62 -0.41", "C 0.62 1.60 0.41", "C 0.41 -0.62 -1.60", "C -0.62 0.41 1.60", "C -0.41 -1.60 -0.62", "C -1.60 -0.41 0.62", "C -1.32 1.32 -1.32", "C 1.32 -1.32 1.32", "C 2.30 -0.41 0.46", "C -0.41 2.30 -0.46", "C -0.46 0.41 -2.30", "C 0.41 -0.46 2.30", "C 0.46 -2.30 0.41", "C -2.30 0.46 -0.41", "C 2.31 1.39 -1.39", "C 1.39 -1.39 -2.31", "C 1.39 2.31 1.39", "C -1.39 1.39 2.31", "C -1.39 -2.31 -1.39", "C -2.31 -1.39 1.39", "C 3.13 -1.33 -0.46", "C 0.46 1.33 -3.13", "C -1.33 3.13 0.46", "C 1.33 0.46 3.14", "C -0.46 -3.14 1.33", "C -3.14 -0.46 -1.33", "C 1.35 2.24 -2.25", "C 2.25 -2.24 -1.35", "C 2.24 1.35 2.25", "C -2.24 2.25 1.35", "C -2.25 -1.35 -2.24", "C -1.35 -2.25 2.24", "C 0.46 3.16 -1.36", "C 3.16 0.46 1.36", "C 1.36 -3.16 -0.46", "C -1.36 -0.46 -3.16", "C -3.16 1.36 0.46", "C -0.46 -1.36 3.16", "C -2.22 2.22 -2.22", "C 2.22 -2.22 2.22", "C 3.15 0.45 -2.25", "C 2.25 -0.45 -3.15", "C 0.45 3.15 2.26", "C -0.45 2.25 3.15", "C -3.15 -2.26 0.45", "C -2.26 -3.15 -0.45", "C 3.17 2.27 -0.45", "C 2.27 3.17 0.45", "C 0.45 -2.27 -3.17", "C -0.45 -3.17 -2.27", "C -2.27 0.45 3.17", "C -3.17 -0.45 2.27", "C 4.02 -0.44 -1.34", "C 1.34 0.44 -4.02", "C -0.44 4.02 1.35", "C 0.44 1.34 4.02", "C -4.02 -1.35 -0.44", "C -1.35 -4.02 0.44", "C 4.03 1.35 0.45", "C 1.35 4.03 -0.45", "C -0.45 -1.35 -4.03", "C 0.45 -4.03 -1.35", "C -1.35 -0.45 4.03", "C -4.03 0.45 1.35"]}, "warnings_in_any_run_including_those_set_aside": {"cutoff_below_recommended": "The cutoff of 420 eV is below the recommended 500 eV.", "neb_end_point": "The last end point has a residual force of 0.14 eV/Å, so the barrier from this end point is underestimated.", "lost_moment": "An atom or the cell lost its initial magnetic moment."}, "run_times": ["a first look at one charge, with several r²SCAN relaxations side by side, in our DFT code (129 atoms): 60 s on 16 vCPUs (AMD EPYC).", "a stretch of the search, which is many r²SCAN relaxations and elastic bands, in our DFT code, 2 runs (129 to 433 atoms): 746 to 1,080 s each on 16 vCPUs (AMD EPYC).", "r²SCAN single point, in our DFT code, 2 runs (129 atoms): 17 to 19 s each on 16 vCPUs (AMD EPYC).", "r²SCAN single point, at the higher cutoff and on the finer mesh, in our DFT code, 2 runs (433 atoms): 59 to 65 s each on 16 vCPUs (AMD EPYC).", "relaxations in r²SCAN and then in HSE06, in our DFT code (129 atoms): 44 s on 16 vCPUs (AMD EPYC).", "elastic bands in r²SCAN and then in HSE06, with their ends' relaxations, in our DFT code (129 atoms): 201 s on 16 vCPUs (AMD EPYC).", "HSE06 single point, in our DFT code (129 atoms): 36 s on 16 vCPUs (AMD EPYC).", "r²SCAN single points that test a closed shell against spin-polarised states, in our DFT code, 3 runs (129 to 433 atoms): 39 to 390 s each on 16 vCPUs (AMD EPYC)."]}